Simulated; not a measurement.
{"formula": "SiP2", "space_group": "Pa-3", "property": "relaxed structure and ground state", "method": {"name": "r²SCAN", "program": "ABINIT 10.8.3", "in_general": "The crystal is relaxed with density functional theory in ABINIT, a plane-wave PAW code, using r²SCAN, a meta-GGA functional, with spin. DFT starts from a learned potential's guess (PET-MAD or PET-OMat) where that lies near the starting structure, and from the starting structure too where the guess goes far. A few collinear magnetic orders are tried wherever a moment survives, and the relaxation keeps the starting symmetry unless such an order lowers it. All this is at 0 K, for perfectly ordered crystals, without zero-point energy, spin–orbit coupling, a Hubbard U or long-range dispersion forces. ABINIT's PAW files are the JTH set, which was made with PBE."}, "values": {"volume_Å3_per_atom": 15.63, "density_g_per_cm3": 3.19, "formation_energy_eV_per_atom": -0.145, "band_gap_eV": 0.0, "magnetic_order": "none"}, "structure": {"cell": {"a": 5.724}, "sites": [["Si", "4a", 0, 0, 0], ["P", "8c", 0.3915, 0.3915, 0.3915]], "relaxed_in": "r²SCAN", "starting_structure": "a measured one from the Crystallography Open Database", "before_relaxation": {"space_group": "Pa-3", "cell": {"a": 5.691}, "sites": [["Si", "4a", 0, 0, 0], ["P", "8c", 0.3906, 0.3906, 0.3906]]}}, "measured": ["Measured at an unlisted temperature: a = 5.691 Å (Zeitschrift für Kristallographie 167, 1, 1984; COD 8104412). The relaxed volume is 1.8% larger. In the measured cell, the relaxed fractional coordinates put every atom within 0.01 Å of its measured place."], "notes_on_the_results": {"notes": ["Relaxed SiP₂: space group Pa-3, 12 atoms in the primitive cell, 15.63 Å³ per atom, 3.19 g/cm³", "Neighbours: Si has 6 P at 2.41 Å [SiP₆ octahedron, angles 86 to 94°]. P has 1 P at 2.15 Å and 3 Si at 2.41 Å.", "Formation energy: −0.145 eV per atom, from Si (space group Fd-3m) and black P (space group Cmce; measured enthalpies start from red P or else from white P, which lies higher).", "Magnetism: no moments survive from a start with parallel spins.", "Band gap (r²SCAN): none, as the valence and conduction bands overlap, by at least 0.61 eV. The density of states at the Fermi level, averaged over about 0.1 eV, is 0.12 per eV per atom."]}, "run_times": {"this_calculation": ["ABINIT, r²SCAN single point, 2 runs (12 atoms): 98 s (32 k-points, spin-polarised, light settings) and 98 s (250 k-points) on 16 vCPUs (Intel Xeon).", "The learned potential PET-OMat, finite-difference Hessian to precondition DFT's relaxation (12 atoms): 11 s on 4 vCPUs (AMD EPYC).", "ABINIT, r²SCAN relaxation (12 atoms, 108 k-points, 2 steps): 3.0 min on 16 vCPUs (Intel Xeon).", "ABINIT, r²SCAN single point with band energies (12 atoms, 250 k-points, bands at 193 k-points): 4.2 min on 16 vCPUs (Intel Xeon).", "Together these used 2.8 vCPU-hours."]}}